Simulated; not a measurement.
{"formula": "BeSO4", "space_group": "I-4", "property": "orbital make-up of the electronic states", "method": {"name": "r²SCAN, with Löwdin's projections of the states", "program": "our DFT code", "known_error": "In our tests on 61 crystals, our DFT code and VASP agreed within 0.05 eV on a centre and 1 point on a share nine times in ten, but another choice of orbitals often changes a share by 10 to 60% of itself, and typically moves a centre by 0.1 eV, or by 0.3 for an early metal's d and 0.7 for a metal's p."}, "notes": ["Our DFT code projects the states on free atoms' orbitals, made orthogonal by Löwdin's method, and our own script averages over energy, so counts and shares are approximate.", "A shell's centre is the mean energy of the middle 80% of its filled states, over all its element's atoms, and its marks are the means around their 10% and 90% points. Its count includes its share of the bonds, so a formally empty shell has one too.", "What a shell has below the lowest energy that is counted, as in the 2s bands of N, O and F, is left out, so its count can be short.", "Energies are from the valence-band top, and states are counted down to −12 eV. A shell may have gaps between its marks, so its centre is a mean and needn't be a level. Weight in a distant band can pull a mark far out, and the centre too.", "The shares of the highest filled and the lowest empty state are means over any states that are degenerate with them. Those within 0.3 eV can differ, since a flatter band nearby can outweigh that state.", "The remaining notes are on the crystal's structure and ground state.", "The gap in r²SCAN is typically 20 to 30% too narrow, by our tests."], "caution": "Some of these results are doubtful; see the notes after them.", "values": {"filled_shells": {"S 3p": {"electrons_per_atom": 1.2, "centre_eV": -6.19, "lower_mark_eV": -7.1, "upper_mark_eV": -3.0}, "O 2p": {"electrons_per_atom": 4.9, "centre_eV": -2.66, "lower_mark_eV": -7.1, "upper_mark_eV": -0.1}}, "shares_within_0.3_eV_of_the_valence_band_top_percent": {"O 2p": 98, "the rest": 2}, "shares_within_0.3_eV_of_the_conduction_band_bottom_percent": {"O 2p": 6, "the rest": 94}, "shares_of_the_highest_filled_state_percent": {"O 2p": 99, "the rest": 1}, "shares_of_the_lowest_empty_state_percent": {"O 2p": 5, "the rest": 95}}, "structure": {"cell": {"a": 4.494, "c": 6.913}, "sites": [["Be", "2a", 0, 0, 0], ["S", "2c", 0, 0.5, 0.25], ["O", "8g", 0.1371, 0.2665, 0.13]], "relaxed_in": "r²SCAN", "starting_structure": "a measured one from the Crystallography Open Database"}, "ground_state": {"method": "r²SCAN", "program": "our DFT code", "energy_above_hull_meV_per_atom": 0, "magnetic_order": "none"}, "notes_on_the_results": {"notes": ["The rest of the states lies in shells that aren't named, such as most elements' outer s, or in no orbital, as between the atoms. At the conduction-band bottom it is so large that the named shells are a poor description."]}, "run_times": {"this_property": ["Our DFT code, r²SCAN single point with density of states (6 atoms, 7×7×7 k-mesh, 16×16×16 k-mesh for the density of states): 9 s on 16 vCPUs (AMD EPYC)."]}}